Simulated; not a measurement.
{"formula": "LaAu2Sn", "space_group": "Fm-3m", "property": "Mössbauer parameters", "of": {"nucleus": "119Sn"}, "method": {"name": "r²SCAN", "program": "dft", "known_error": "In our tests its isomer shifts missed 27 measured ones by 0.12 mm/s on average, and its splittings were typically a quarter off, and too large for tin(II)."}, "notes": ["The parameters are for atoms at rest. Velocities are for the γ ray of 23.87 keV.", "The isomer shift is against CaSnO₃ or SnO₂, from the density at the nucleus by a straight line that is fitted to the measured shifts of 27 sites. How well it ranks similar crystals hasn't been tested.", "The values leave out spin–orbit coupling."], "values": {"sites": {"Sn": {"isomer_shift_mm_per_s": 2.24, "quadrupole_splitting_mm_per_s": 0}}}, "structure": {"cell": {"a": 7.225}, "sites": [["La", "4a", 0, 0, 0], ["Au", "8c", 0.25, 0.25, 0.25], ["Sn", "4b", 0.5, 0.5, 0.5]], "relaxed_in": "r²SCAN", "starting_structure": "a calculated one from the Materials Project"}, "ground_state": {"method": "r²SCAN", "program": "dft", "energy_above_hull_meV_per_atom": 42, "magnetic_order": "none"}, "notes_on_the_results": {"notes": ["By Löwdin's projections, Sn's valence shell holds 1.58 s and 2.91 p electrons. These counts move charge from anions to cations, so they compare only between sites with like neighbours, and to about 0.03 electron. In a few test crystals an s electron was worth about +3.6 mm/s of shift, and a p electron −0.4.", "The remaining notes are on the crystal's structure and ground state.", "Another structure of this formula, one from OQMD in space group P6_3/mmc, lies 41 meV per atom below the crystal."]}, "run_times": {"this_property": ["r²SCAN single point with electric field gradients, 2 runs (4 atoms): 27 s (16×16×16 k-mesh) and 54 s (22×22×22 k-mesh) on 4 vCPUs (Intel Xeon).", "r²SCAN single point (4 atoms, 13×13×13 k-mesh): 14 s on 4 vCPUs (Intel Xeon).", "Together these used 6.3 vCPU-minutes."]}}